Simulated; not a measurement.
{"subject": "a clean grain boundary", "material": "Rh (fcc)", "boundary": "Σ33 (225)[1-10] symmetric tilt boundary", "method": "Plane-wave PAW DFT in our DFT code, at 0 K, without vibrations or spin–orbit coupling. The cell is a periodic bicrystal of 74 atoms, with two equivalent boundaries about 12 Å apart. r²SCAN relaxed its atoms (to 0.01 eV/Å, from a shaken start in place of the program's test for saddles) and its third vector, with the other two held at r²SCAN's bulk lattice. The boundary's energy is the bicrystal's excess over the perfect crystal, on the same k-points in the plane. The work of separation is the energy to part one boundary into two faces in the same repeat, so it has no plastic work and no larger reconstruction. The faces are as the cut leaves them, and may keep part of the boundary. r²SCAN relaxed the faces on a coarser mesh, and their energy is on the bicrystal's. The values in PBEsol and RPBE are single points on r²SCAN's structures, scaled evenly to each method's own bulk volume. The bicrystal's mesh has 88 k-points, a Gaussian smearing of 0.15 eV is extrapolated to none, and the smooth cutoff's middle is 450 eV in r²SCAN, 450 eV in PBEsol and 450 eV in RPBE. The search for lower electronic states was on for these energies.", "search": "Potentials only proposed the structures. 2,915 trials, many with annealing, varied the grains' slide and the boundary's number of atoms, in repeats of up to 2 coincidence cells. Most ran on the learned potential NEP89, and the learned potential PET-MAD ranked the best. The first two searches, which were independent, ended on the same energy. r²SCAN relaxed 4 candidates, and this is the lowest that ended soundly, or the simplest within 0.003 J/m² plus 0.7% of it. The cut is the weakest that the potential found among 60 flat and wavy ones, with the two weakest compared in r²SCAN.", "lab_check": "This sort missed its lab check, of clean boundaries in metals. The median of three of our higher-energy boundaries stood for a polycrystal. The energies were measured hot, and ours are at 0 K. Works of separation are unchecked.", "our_tests": "These are of samples from all our crystals. Of 62 boundaries searched again, about three times as long and from other seeds, 4 fell by 3 to 5% in energy and no other by over 1%. In 30, grains 1.7 times as thick changed the energy by 1.3% on average (at most 6.5%), and the excess volume by 0.03 Å (10% of its mean). Relaxing 13 again, with no symmetry and the program's own tolerances and test for saddles, left 12 within 0.5%, while one grain of the other transformed. On six, VASP's r²SCAN was within 3% of our DFT code's in the work of separation, and in the energy within 4%, or 0.003 J/m² for a twin of 0.02.", "doubts": ["Some of these results are doubtful; see the notes after them."], "geometry": {"relation": "The upper grain is the lower one turned by 180° about the boundary's normal.", "disorientation_deg": 59.0, "lower_grain's_directions": {"x": "[1-10]", "y": "[55-4]"}, "r²SCAN_lattice_constants_A": [3.801, 3.801, 3.801], "in_series": ["symmetric tilt about [1-10], at 59.0° (the tilt angle, which is 0° on (001))"]}, "boundary_energy_J_m2": {"r²SCAN": 1.071, "PBEsol": 1.205, "RPBE": 0.975}, "work_of_separation_J_m2": {"r²SCAN": 4.36, "PBEsol": 4.65, "RPBE": 3.42}, "agreement": "The methods agree on the sign of the boundary's energy, and span 21% of r²SCAN's value. The methods agree on the sign of the work of separation, and span 28% of r²SCAN's value.", "r²SCAN_form": {"about": "A bond joins atoms within 3.24 Å. An atom is disturbed if its nearest shells, of twelve or more atoms, lie, as a root mean square, over a tenth of the shortest bond from their places in either grain. A hole's radius is the distance from its middle to the nearest nucleus. Counts are for one boundary.", "excess_volume_A3_per_A2": 0.22, "repeat_in_coincidence_cells": 1, "repeat's_area_A2": 41.5, "the_boundary's_plane_is": "a glide plane", "disturbed_atoms_per_nm2": 33.7, "net_bonds_missing_per_nm2": 24.1, "bonds_cut_in_separation_per_nm2": 33.7, "shortest_distances_A": {"bicrystal": {"Rh–Rh": 2.43}, "bulk": {"Rh–Rh": 2.69}}, "roomiest_hole's_radius_A": {"bicrystal": 2.12, "bulk": 1.9}}, "r²SCAN_sites": {"about": "The 7 most disturbed of the boundary's unlike sites, and then the bulk's.", "columns": ["element", "height_over_the_boundary_A", "in_each_repeat", "bonds", "shortest_bond_A", "mean_bond_A", "voronoi_volume_A3", "bader_charge_e"], "rows": [["Rh", 1.83, 2, 11, 2.63, 2.73, 15.0, 0.01], ["Rh", 1.4, 2, 10, 2.43, 2.63, 13.9, -0.02], ["Rh", 0.68, 2, 11, 2.6, 2.7, 14.5, -0.01], ["Rh", 2.32, 2, 11, 2.64, 2.67, 14.1, -0.02], ["Rh", 3.22, 2, 11, 2.6, 2.68, 14.4, -0.01], ["Rh", 0.65, 2, 9, 2.43, 2.64, 15.0, 0.03], ["Rh", 0.28, 2, 11, 2.63, 2.68, 14.2, -0.02], ["Rh", "bulk", null, 12, 2.69, 2.69, 13.7, 0.0]]}, "r²SCAN_other_forms": [{"repeat_in_coincidence_cells": 1, "boundary_energy_J_m2": 1.115, "excess_volume_A3_per_A2": 0.22}, {"repeat_in_coincidence_cells": 1, "boundary_energy_J_m2": 1.155, "excess_volume_A3_per_A2": 0.2}], "r²SCAN_structure": {"about": "The relaxed bicrystal, in Cartesian Å. One boundary lies at z = 12.46, and the other at about 0.", "cell": [[2.687, 0.0, 0.0], [0.0, 15.438, 0.0], [0.0, 0.0, 24.91]], "atoms": ["Rh 1.34 0.94 0.28", "Rh 0.00 5.37 0.65", "Rh 0.00 10.74 0.68", "Rh 0.00 14.40 1.40", "Rh 1.34 3.32 1.59", "Rh 0.00 7.83 1.83", "Rh 1.34 12.30 2.32", "Rh 0.00 1.27 2.64", "Rh 1.34 5.72 2.88", "Rh 0.00 10.16 3.22", "Rh 1.34 14.62 3.67", "Rh 0.00 3.62 3.92", "Rh 1.34 8.07 4.15", "Rh 0.00 12.52 4.63", "Rh 1.34 1.53 4.94", "Rh 0.00 5.96 5.20", "Rh 1.34 10.40 5.52", "Rh 0.00 14.87 5.97", "Rh 1.34 3.86 6.23", "Rh 0.00 8.29 6.49", "Rh 1.34 12.76 6.93", "Rh 0.00 1.76 7.26", "Rh 1.34 6.19 7.51", "Rh 0.00 10.64 7.82", "Rh 1.34 15.09 8.30", "Rh 0.00 4.10 8.54", "Rh 1.34 8.54 8.79", "Rh 0.00 13.00 9.24", "Rh 1.34 2.00 9.58", "Rh 0.00 6.45 9.82", "Rh 1.34 10.85 10.14", "Rh 0.00 15.33 10.62", "Rh 1.34 4.40 10.87", "Rh 0.00 8.76 11.05", "Rh 0.00 12.42 11.78", "Rh 0.00 2.35 11.81", "Rh 1.34 6.78 12.18", "Rh 1.34 14.50 12.73", "Rh 0.00 10.06 13.10", "Rh 0.00 4.70 13.13", "Rh 0.00 1.04 13.86", "Rh 1.34 12.12 14.04", "Rh 0.00 7.61 14.29", "Rh 1.34 3.14 14.77", "Rh 0.00 14.17 15.09", "Rh 1.34 9.72 15.33", "Rh 0.00 5.28 15.67", "Rh 1.34 0.82 16.12", "Rh 0.00 11.82 16.37", "Rh 1.34 7.37 16.61", "Rh 0.00 2.92 17.09", "Rh 1.34 13.91 17.40", "Rh 0.00 9.48 17.65", "Rh 1.34 5.04 17.98", "Rh 0.00 0.57 18.42", "Rh 1.34 11.58 18.68", "Rh 0.00 7.15 18.94", "Rh 1.34 2.68 19.39", "Rh 0.00 13.68 19.71", "Rh 1.34 9.25 19.97", "Rh 0.00 4.80 20.28", "Rh 1.34 0.35 20.76", "Rh 0.00 11.34 20.99", "Rh 1.34 6.90 21.24", "Rh 0.00 2.44 21.70", "Rh 1.34 13.44 22.04", "Rh 0.00 8.99 22.27", "Rh 1.34 4.58 22.59", "Rh 0.00 0.11 23.08", "Rh 1.34 11.03 23.33", "Rh 0.00 6.68 23.51", "Rh 0.00 3.02 24.23", "Rh 0.00 13.09 24.26", "Rh 1.34 8.66 24.63"]}, "notes_on_the_results": {"doubts": ["Few or none of the search's random starts led straight to this form, so a lower one may well exist.", "With all its atoms free, the cleaved cell's thin grains or its second boundary changed, and r²SCAN's work of separation was 4.07 J/m². So the half of it around that boundary was held, which can leave the work a few per cent high.", "On the final mesh the cleaved cell has a force of 0.2 eV/Å left, counting its held atoms.", "In r²SCAN the cleaved cell is spin-polarised."]}, "run_times": ["search for the boundary's low forms, on the learned potential NEP89 (in LAMMPS) and the learned potential PET-MAD, 2 runs: 737 to 835 s each on 16 vCPUs (AMD EPYC, Intel Xeon).", "r²SCAN relaxation of the bulk, in our DFT code (1 atoms): 15 s on 16 vCPUs (AMD EPYC).", "r²SCAN relaxation of one form of the boundary, with single points of it and of the perfect crystal, in our DFT code, 4 runs (74 to 76 atoms): 273 to 335 s each on 16 vCPUs (AMD EPYC).", "r²SCAN single points of the bicrystal and the perfect crystal, in our DFT code, 3 runs (74 to 76 atoms): 1,312 to 2,155 s each on 16 vCPUs (AMD EPYC).", "search for the weakest cut, on the learned potential PET-MAD, 2 runs (74 atoms): 86 to 94 s each on 16 vCPUs (AMD EPYC, Intel Xeon).", "r²SCAN relaxation and single point of the cleaved cell, in our DFT code, 4 runs (74 atoms): 3,932 to 6,141 s each on 16 vCPUs (AMD EPYC).", "PBEsol relaxation of the bulk, in our DFT code (1 atoms): 12 s on 16 vCPUs (AMD EPYC).", "PBEsol single points of the bicrystal and the perfect crystal, in our DFT code (74 atoms): 381 s on 16 vCPUs (AMD EPYC).", "PBEsol single point of the cleaved cell, in our DFT code (74 atoms): 679 s on 16 vCPUs (AMD EPYC).", "RPBE relaxation of the bulk, in our DFT code (1 atoms): 13 s on 16 vCPUs (AMD EPYC).", "RPBE single points of the bicrystal and the perfect crystal, in our DFT code (74 atoms): 307 s on 16 vCPUs (AMD EPYC).", "RPBE single point of the cleaved cell, in our DFT code (74 atoms): 928 s on 16 vCPUs (AMD EPYC)."]}